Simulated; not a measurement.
{"formula": "La2Te", "space_group": "I4/mmm", "property": "orbital make-up of the electronic states", "method": {"name": "r²SCAN+rVV10, with Löwdin's projections of the states", "program": "our DFT code", "known_error": "In our tests on 61 crystals, our DFT code and VASP agreed within 0.05 eV on a centre and 1 point on a share nine times in ten, but another choice of orbitals often changes a share by 10 to 60% of itself, and typically moves a centre by 0.1 eV, or by 0.3 for an early metal's d and 0.7 for a metal's p."}, "notes": ["Our DFT code projects the states on free atoms' orbitals, made orthogonal by Löwdin's method, and our own script averages over energy, so counts and shares are approximate.", "A shell's centre is the mean energy of the middle 80% of its filled states, over all its element's atoms, and its marks are the means around their 10% and 90% points. Its count includes its share of the bonds, so a formally empty shell has one too.", "Energies are from the Fermi level, and states are counted down to −12 eV, or −17 for La 5d, Te 5s and Te 5p. A shell may have gaps between its marks, so its centre is a mean and needn't be a level. Weight in a distant band can pull a mark far out, and the centre too.", "Densities of states are of both spins, and are converged to about 5%, except beside narrow peaks and in dips. Those at the Fermi level are averaged over about 0.1 eV, so beside a steep edge they take in its tail.", "The rest of the states lies in shells that aren't named, such as most elements' outer s, or in no orbital, as between the atoms. Most metals' empty p shells aren't projected on, so their neighbours' counts and shares take in part of that weight.", "The d shell of La is wide enough to take in part of the neighbours' states, so its weight in the filled states and at the Fermi level can be too high.", "The f shell of La is empty in the free atom, so its count is mixed in from other states, and its weight in the filled states and at the Fermi level depends much on the projection.", "These states are calculated without spin–orbit coupling, which would split Te 5p."], "values": {"filled_shells": {"La 5d": {"electrons_per_atom": 2.4, "centre_eV": -1.68, "lower_mark_eV": -6.0, "upper_mark_eV": -0.2}, "La 4f": {"electrons_per_atom": 0.1, "centre_eV": -1.44, "lower_mark_eV": -4.1, "upper_mark_eV": -0.1}, "Te 5s": {"electrons_per_atom": 1.5, "centre_eV": -12.21, "lower_mark_eV": -12.4, "upper_mark_eV": -12.1}, "Te 5p": {"electrons_per_atom": 4.2, "centre_eV": -4.06, "lower_mark_eV": -4.8, "upper_mark_eV": -3.5}}, "states_at_the_fermi_level_per_eV_per_atom": 0.88, "mean_states_per_eV_per_atom_in_ranges_from_the_fermi_level": {"−1.5 to 0 eV": 0.81, "−0.3 to 0 eV": 0.81, "0 to 0.3 eV": 0.9, "0 to 1.5 eV": 1.38}, "shares_at_the_fermi_level_percent": {"La 5d": 78, "La 4f": 10, "Te 5p": 2, "the rest": 9}, "states_at_the_fermi_level_per_eV_per_atom_of_its_element": {"La 5d": 1.03, "La 4f": 0.13, "Te 5s": 0.009, "Te 5p": 0.056}}, "structure": {"cell": {"a": 4.581, "c": 18.156}, "sites": [["La", "4c", 0, 0.5, 0], ["La", "4e", 0, 0, 0.1791], ["Te", "4e", 0, 0, 0.3617]], "relaxed_in": "r²SCAN+rVV10", "starting_structure": "a calculated one from the Alexandria database"}, "ground_state": {"method": "r²SCAN+rVV10", "program": "our DFT code", "energy_above_hull_meV_per_atom": 0, "magnetic_order": "none"}, "notes_on_the_results": {"notes": ["Within 1.5 eV of the Fermi level the density of states, per eV and atom and averaged over about 0.1 eV, is highest (3.18) at the upper end of that range. Within 1.5 eV of the Fermi level it is lowest (0.25) at the lower end of that range."]}, "run_times": {"this_property": ["Our DFT code, r²SCAN+rVV10 single point with density of states (6 atoms, 8×8×8 k-mesh, 15×15×15 k-mesh for the density of states): 19 s on 16 vCPUs (AMD EPYC)."]}}